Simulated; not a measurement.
{"formula": "BiF4", "space_group": "I4_1/amd", "property": "optical response and colour of a metal", "method": {"name": "r²SCAN", "program": "dft", "known_error": "In our tests on 21 metals, its reflectance near 633 nm missed the measured one by 4 percentage points in the median, but by 19 to 28 in copper, TiN and AuAl₂, and in an earlier test by 38 in VN."}, "notes": ["The spectrum is that of independent particles, without local fields or spin–orbit coupling. The free electrons' damping isn't calculated, but taken as 0.1 eV. The transitions between bands are smeared by 0.1 eV, and their lifetimes, which would smooth peaks and dips, are left out.", "A reflectance is a flat surface's at normal incidence, and the colour is that of its mirror reflection in daylight. They and ε are means over polarisations. The film is free-standing and has that mean ε, and the sunlight is AM1.5G. The sphere is far smaller than the wavelength, and a value for a range is a mean over photon energy. The dip is the lowest clear local minimum from 390 to 750 nm, and its place is only rough."], "caution": "Some of these results are doubtful; see the notes after them.", "values": {"unscreened_plasma_energy_of_free_electrons_eV": null, "polarisation_of_plasmon_and_onset": "none, as they are those of the mean ε", "lowest_plasmon_eV": null, "interband_onset_eV": null, "reflectance_percent": {"450 nm": 6, "550 nm": 7, "633 nm": 3, "650 nm": 3}, "permittivity_at_633_nm": {"ε1": 2.0, "ε2": 0.03}, "dip_in_reflectance": {"wavelength_nm": 680, "reflectance_percent": 2}, "interband_ε2": {"0.5 eV": 14, "0.75 eV": 8.1, "1 eV": 3.2, "1.25 eV": 0.54, "1.5 eV": 0.12, "2 eV": 0.02, "3 eV": 0.47, "5 eV": 2.7}, "colour_CIELAB": {"L*": 29, "a*": -10, "b*": -1, "C*": 10}, "sunlight_absorbed_by_an_opaque_piece_percent": 74, "daylight_through_a_10_nm_film_percent": 94, "width_of_hyperbolic_range_eV": 0.41, "absorption_of_a_small_sphere_in_water_um2_per_um3": {"400 to 700 nm": 3.0, "700 to 1350 nm": 19}, "mean_interband_ε2_from_800_to_2500_nm": 4.4}, "structure": {"origin_choice": 2, "cell": {"a": 6.933, "c": 5.93}, "sites": [["Bi", "4a", 0, 0.75, 0.125], ["F", "16h", 0, 0.0592, 0.1904]], "relaxed_in": "r²SCAN", "starting_structure": "a calculated one from the Alexandria database"}, "ground_state": {"method": "r²SCAN", "program": "dft", "energy_above_hull_meV_per_atom": 64, "magnetic_order": "none"}, "notes_on_the_results": {"notes": ["In this method it is a semimetal, whose few free carriers depend on how the Fermi level is smeared. Their plasma energy comes out about 1.2 eV (1.4 across c and 0.7 along c), which is too rough to count as a value, and the plasmon gets none either.", "Up to 8 eV, the mean ε₂ of the transitions between bands has 5 peaks, of which the lowest in energy and the most prominent are 0.77 at 2.4 eV, 0.85 at 3.7 eV, 4.4 at 5.3 eV and 1.8 at 6.9 eV. It is already over 1 at 0.3 eV, the lowest energy that is looked at, so no onset is given. But it falls under 1 higher up. Counting only energies below 5 eV, it stays there longest from 1.16 eV, and that stretch ends at 4.76 eV.", "At 633 nm, depending on the polarisation, it reflects 1% across c and 8% along c, a contrast of 7 points.", "Between 0.5 and 5 eV, a small sphere of it in water absorbs with its most prominent peak at 1.22 eV, where its cross-section for each volume is 89 μm² per μm³ and ε is −3.3 + 0.92i for the polarisation that absorbs most. The sphere's plasmon needs ε₁ near −3.5 and a small ε₂.", "From 1.15 eV to 1.56 eV the crystal is hyperbolic: ε₁ is negative for one polarisation and positive for another, and in both larger in size than ε₂. The loss matters least at 1.36 eV, where ε is −1.7 + 0.42i across c and 1.6 + 0.17i along c. Its lower end is set by the positive ε₁, and just beyond it ε is 0.57 + 0.63i along c. Its upper end is set by the negative ε₁, and just beyond it ε is −0.14 + 0.15i across c.", "The remaining notes are on the crystal's structure and ground state.", "Learned potentials relaxed some other structures of this formula and put them higher, and DFT didn't calculate them, so one may still be lower.", "The ground state's bands, in r²SCAN, touch or overlap only slightly, and that functional can close a real gap."]}, "run_times": {"this_property": ["r²SCAN single point with independent-particle optics (10 atoms, 8×8×8 k-mesh, 89 bands, k·p interpolation between the k-points): 47 s on 4 vCPUs (AMD EPYC)."]}}